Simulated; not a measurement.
{"formula": "YSc5Sb6", "space_group": "C2/m", "property": "relaxed structure and formation energy", "method": {"name": "r²SCAN+rVV10", "program": "dft"}, "notes": ["A learned potential took the relaxation's first steps, and DFT finished it. No distortion of lower symmetry was looked for, except any that an order of spins or orbitals brings, so the crystal may be unstable against one.", "The values with spin–orbit coupling rest on a further run, with no atom moved. All the others leave it out.", "The hull is built from a list of measured and predicted phases of these elements, in the same method. Most of those were relaxed by a learned potential and then loosely by DFT, which in a few left the potential's cell as it was.", "In our tests the cohesive energies of 22 transition metals missed by 0.4 eV per atom on average, and a compound carries its elements' errors in proportion.", "The states at the Fermi level are averaged over about 0.1 eV.", "A label such as Sc1 counts that element's sites, in the structure's order.", "The formation energy is relative to hcp Y (ferromagnetic in r²SCAN+rVV10, unlike the real metal; the moments lower that metal by about 40 meV per Y atom), hcp Sc (ferromagnetic in r²SCAN+rVV10, unlike the real metal; the moments lower that metal by about 40 meV per Sc atom) and rhombohedral Sb.", "Our list of phases has no other structure of this formula, so none was compared."], "structure": {"cell": {"a": 7.246, "b": 12.545, "c": 7.251, "beta": 109.49}, "sites": [["Y", "2a", 0, 0, 0], ["Sc", "2d", 0, 0.5, 0.5], ["Sc", "4g", 0, 0.3323, 0], ["Sc", "4h", 0, 0.1629, 0.5], ["Sb", "4i", 0.2582, 0, 0.747], ["Sb", "8j", 0.2433, 0.3289, 0.7437]], "relaxed_in": "r²SCAN+rVV10", "before_relaxation": {"source": "a calculated one from the Alexandria database", "space_group": "C2/m", "cell": {"a": 7.276, "b": 12.617, "c": 7.284, "beta": 109.53}, "sites": [["Y", "2a", 0, 0, 0], ["Sc", "2d", 0, 0.5, 0.5], ["Sc", "4g", 0, 0.3318, 0], ["Sc", "4h", 0, 0.1623, 0.5], ["Sb", "4i", 0.2589, 0, 0.7477], ["Sb", "8j", 0.2429, 0.3289, 0.7432]]}}, "values": {"formation_energy_eV_per_atom": -1.167, "energy_above_hull_meV_per_atom": 9, "cohesive_energy_eV_per_atom": 4.68, "band_gap_eV": 0.0, "states_at_fermi_level_per_eV_per_atom": 0.14, "unenhanced_sommerfeld_coefficient_mJ_per_K2_per_mol_of_atoms": 0.33, "density_g_per_cm3": 5.58, "volume_Å3_per_atom": 25.89, "magnetic_order": "none", "formation_energy_with_spin_orbit_eV_per_atom": -1.168, "band_gap_with_spin_orbit_eV": 0.0, "states_at_fermi_level_with_spin_orbit_per_eV_per_atom": 0.14, "dimensions_of_bonding": 3, "is_polar": false, "nearest_neighbours_Å": {"Sc–Sb": 2.89, "Y–Sb": 3.03}, "neighbours": {"Y": "6 Sb (2 at 3.03 and 4 at 3.04 Å) [octahedron]", "Sc1": "6 Sb (2 at 2.89 and 4 at 2.96 Å) [octahedron]", "Sc2": "6 Sb (4 at 2.95 and 2 at 2.96 Å) [octahedron]", "Sc3": "6 Sb (2 at 2.91, 2 at 2.94 and 2 at 2.96 Å) [octahedron]", "Sb1": "5 Sc (1 at 2.89, 2 at 2.94 and 2 at 2.95 Å) and 1 Y at 3.03 Å", "Sb2": "5 Sc (1 at 2.91, 1 at 2.95 and 3 at 2.96 Å) and 1 Y at 3.04 Å"}, "lowest_mixture_of_other_formulas": [{"formula": "ScSb", "space_group": "Fm-3m", "share_of_atoms": 0.833, "formation_energy_eV_per_atom": -1.13, "structure_is_from": "the Materials Project"}, {"formula": "YSb", "space_group": "Fm-3m", "share_of_atoms": 0.167, "formation_energy_eV_per_atom": -1.405, "structure_is_from": "the Materials Project"}], "energy_above_that_mixture_meV_per_atom": 9}, "notes_on_the_results": {"notes": ["The relaxed crystal is itself among the listed phases, one from Alexandria.", "No lower state came from starting with parallel spins."], "on_the_method": {"known_error": "On compounds with a large volume per atom in our tests, it missed measured formation enthalpies by 0.06 eV per atom and volumes by 1.7% on average. Its competing phases and elements may have used any of our builds. Put on one zero, their energies agreed within 0.13 meV per atom in nine of ten, but about one magnetic run in fifty ended in another state."}}, "run_times": {"relaxation_and_ground_state": ["The learned potential PET-MAD, first guess at the structure, which DFT may not use (12 atoms): 19 s on 4 vCPUs (AMD EPYC).", "r²SCAN+rVV10 single point, 2 runs (12 atoms): 15 s (96 k-points, light settings) and 20 s (36 k-points, spin-polarised) on 4 vCPUs (AMD EPYC).", "r²SCAN+rVV10 single point, 3 runs (12 atoms): from 9 s (96 k-points, spin-polarised, light settings) to 13 s (288 k-points) on 16 vCPUs (AMD EPYC), summing to 31 s.", "r²SCAN+rVV10 relaxation (12 atoms, 5×5×5 k-mesh, 4 steps): 13 s on 16 vCPUs (AMD EPYC).", "r²SCAN+rVV10 single point with band energies (12 atoms, 160 k-points, bands at 241 k-points): 17 s on 16 vCPUs (AMD EPYC).", "r²SCAN+rVV10 single point with density of states (12 atoms, 63 k-points, 504-point k-mesh for the density of states): 18 s on 16 vCPUs (AMD EPYC).", "r²SCAN+rVV10+SOC single point with density of states (12 atoms, 63 k-points, 504-point k-mesh for the density of states): 44 s on 16 vCPUs (AMD EPYC).", "Together these used 36 vCPU-minutes."]}}